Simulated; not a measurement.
{"formula": "Hf5Sb9", "space_group": "P4/n", "property": "orbital make-up of the electronic states", "method": {"name": "r²SCAN, with Löwdin's projections of the states", "program": "our DFT code", "known_error": "In our tests on 61 crystals, our DFT code and VASP agreed within 0.05 eV on a centre and 1 point on a share nine times in ten, but another choice of orbitals often changes a share by 10 to 60% of itself, and typically moves a centre by 0.1 eV, or by 0.3 for an early metal's d and 0.7 for a metal's p."}, "notes": ["Our DFT code projects the states on free atoms' orbitals, made orthogonal by Löwdin's method, and our own script averages over energy, so counts and shares are approximate.", "A shell's centre is the mean energy of the middle 80% of its filled states, over all its element's atoms, and its marks are the means around their 10% and 90% points. Its count includes its share of the bonds, so a formally empty shell has one too.", "Energies are from the Fermi level, and states are counted down to −17 eV. A shell may have gaps between its marks, so its centre is a mean and needn't be a level. Weight in a distant band can pull a mark far out, and the centre too.", "Densities of states are of both spins, and are converged to about 5%, except beside narrow peaks and in dips. Those at the Fermi level are averaged over about 0.1 eV, so beside a steep edge they take in its tail.", "The rest of the states lies in shells that aren't named, such as most elements' outer s, or in no orbital, as between the atoms. Most metals' empty p shells aren't projected on, so their neighbours' counts and shares take in part of that weight.", "These states are calculated without spin–orbit coupling, which would split Hf 5d and Sb 5p."], "values": {"filled_shells": {"Hf 5d": {"electrons_per_atom": 3.2, "centre_eV": -2.53, "lower_mark_eV": -7.7, "upper_mark_eV": -0.6}, "Sb 5s": {"electrons_per_atom": 1.6, "centre_eV": -9.52, "lower_mark_eV": -11.7, "upper_mark_eV": -5.4}, "Sb 5p": {"electrons_per_atom": 3.4, "centre_eV": -3.12, "lower_mark_eV": -6.6, "upper_mark_eV": -1.0}}, "states_at_the_fermi_level_per_eV_per_atom": 0.36, "mean_states_per_eV_per_atom_in_ranges_from_the_fermi_level": {"−1.5 to 0 eV": 0.52, "−0.3 to 0 eV": 0.4, "0 to 0.3 eV": 0.3, "0 to 1.5 eV": 0.35}, "shares_at_the_fermi_level_percent": {"Hf 5d": 49, "Sb 5p": 41, "Sb 5s": 4, "the rest": 6}, "states_at_the_fermi_level_per_eV_per_atom_of_its_element": {"Hf 5d": 0.48, "Sb 5s": 0.021, "Sb 5p": 0.23}}, "structure": {"origin_choice": 2, "cell": {"a": 8.816, "c": 8.701}, "sites": [["Hf", "2c", 0.25, 0.25, 0.244], ["Hf", "8g", 0.0429, 0.6447, 0.2337], ["Sb", "2c", 0.25, 0.25, 0.8913], ["Sb", "8g", 0.0203, 0.169, 0.4977], ["Sb", "8g", 0.0537, 0.6531, 0.8813]], "relaxed_in": "r²SCAN", "starting_structure": "a calculated one from the Materials Project"}, "ground_state": {"method": "r²SCAN", "program": "our DFT code", "energy_above_hull_meV_per_atom": 0, "magnetic_order": "none"}, "notes_on_the_results": {"notes": ["Within 1.5 eV of the Fermi level the density of states, per eV and atom and averaged over about 0.1 eV, is highest (0.85) at the lower end of that range. Within 1.5 eV of the Fermi level it is lowest (0.27) at +1.35 eV."]}, "run_times": {"this_property": ["Our DFT code, r²SCAN single point with density of states (28 atoms, 4×4×4 k-mesh, 8×8×8 k-mesh for the density of states): 3.9 min on 16 vCPUs (AMD EPYC)."]}}